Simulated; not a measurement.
{"property": "hyperfine couplings of a paramagnetic defect, as ESR and ENDOR would see them", "host": "wurtzite GaN", "formula": "GaN", "defect": "Ca on a site of Ga next to In on a site of Ga", "symbol": "Ca_Ga–In_Ga", "charge": 1, "spin_S": "1", "method": "Every coupling is calculated by DFT, and not measured, in the plane-wave PAW program VASP 6.6.1 (a patched build), with the tensors as in Szász, Hornos, Marsman and Gali (Phys. Rev. B 88, 075202). Each is under its method's name: the screened hybrid HSE06; DD-PBE0, an unscreened hybrid with a share of 1/ε∞ = 0.184 of exact exchange (with ε∞ from r²SCAN in our DFT code); the meta-GGA r²SCAN; or the GGA PBEsol. With less exact exchange a trapped carrier tends to spread further. The cell has 156 sites, on r²SCAN's lattice from our DFT code, with the Γ point alone, a cutoff of 405 eV and the PAW files Ca_sv_GW, Ga_d_GW, In_d and N. The starting structure and the spin came from an earlier search over sites, shapes and spins, in r²SCAN and HSE06 in our DFT code. HSE06 relaxed it at that spin, aiming at forces under 0.05 eV/Å. Each method was then made self-consistent at that one structure and spin, from HSE06's orbitals. To show the one k-point's error, which is probably smaller in the hybrids, PBEsol was also run on a 2×2×2 Monkhorst–Pack mesh. The contact term includes VASP's perturbative term for the core's polarisation at N, which VASP finds with a GGA's potential in every method. It leaves out the frozen core's polarisation at Ca, Ga and In. No zero-field splitting is given, since this method can't give one for spins on heavier atoms or on separate anions. The calculation is scalar-relativistic, with no spin–orbit coupling, and so has no g shift and no orbital term. It has no vibrations either. Nuclear spins, moments and abundances are from EasySpin's table, after Stone (IAEA INDC(NDS)-0658 and 0650).", "lab_check": "For nuclei other than transition-metal guests' own, the method passed its check against 73 measured couplings of 45 centres: HSE06's median error in a coupling's size was 7%, with 65 within 30%. DD-PBE0's was 7%, r²SCAN's 10% and PBEsol's 19%. HSE06's median error in 16 measured quadrupole couplings' sizes was 8%, and 58 of 71 centres had the point group of their source's model. Signs weren't checked, and many of the measured values were read from abstracts or from others' tables. Another 8 measured centres have no finished calculation.", "known_error": "In tests in HSE06 on a few centres, the largest coupling of the atom with the most spin changed by up to 7% in a cell twice as large (5 centres, in SiC, AlN, Si₃N₄ and HfO₂), by up to 3% with a higher cutoff and finer grids (9 centres), and by under 1% when relaxed further (10). In the first two of those tests, weaker couplings changed by up to 11% and 6%. All of those were at the Γ point. For five more centres in smaller cells of InGaZnO₄, In₂O₃ and ZnO, three of them at a mean-value point, the higher cutoff and finer grids changed none by over 4%. In narrower gaps the spin reaches further, and the errors are larger: for Se⁺ in Si, in PBEsol, 512 sites on a mesh changed the nearest Si's coupling by about 20%, and a weaker one by over a factor of two. Each PAW file was tested on a few small radicals or free ions, against all-electron X2C in PySCF in the same functional, with the coupling's operator by our own code. Each isotope below has VASP's error in a for the worst test with s-like spin, and for the worst with pure p or d spin, whose a comes from polarisation alone, where there was such a test. Those errors are percentages of the all-electron HSE06 value, and a positive one lies on the side away from zero. With p or d spin, much of r²SCAN's and PBEsol's difference from HSE06 in a is this error in the core's treatment, so b and the atoms' spins compare the functionals more fairly. The field gradients weren't tested in that way. Quadrupole couplings of B, Zn, Ga, Ge and In may be somewhat off. Searching 61 defects again, with three times the random moves, found a lower state at 7 of their 183 stable charges (4%).", "definitions": "Couplings are for H = S·A·I, with the state's whole spin S, and include the sign of the isotope's magnetic moment. The isotropic part a is the contact term. The axial part b is half of the dipolar principal value of largest size, so an axial tensor has a + 2b along its axis and a − b across it. At g = 2, 28.0 MHz splits a line by 1 mT. Vzz is the electric field gradient's principal value of largest size, and η is |Vxx − Vyy|/|Vzz|. In the methods other than HSE06, b and Vzz are from the principal values whose axes lie nearest to HSE06's. An atom's spin is the net spin, in electrons, of all the space that is nearer to it than to any other atom, so a vacancy's is shared among its neighbours. The parts by angular momentum are those within its PAW sphere, which misses much of a diffuse orbital and can take in some of a neighbour's. Places are in Å from the defect's middle. They and the axes are in the Cartesian frame of the primitive cell below. A small v is a vacancy.", "structure_in_HSE06": {"in_words": "One Ca lies on a 4-fold site of Ga, with 5 N at 2.19 to 2.90 Å. One In lies on a 4-fold site of Ga, with 4 N at 2.08 to 2.12 Å. Those two atoms are 3.38 Å apart.", "atoms_as_element_x_y_z_spin": ["Ca -0.82 0.47 -1.40 0.09", "In 0.82 -0.47 1.40 0.00", "N -0.91 0.53 0.82 0.01", "N 2.57 0.51 0.74 0.00", "N 0.84 -2.47 0.73 0.00", "N 0.84 -0.48 3.52 0.00", "N 1.04 -0.60 -1.85 0.03", "N -0.75 2.66 -1.92 0.75", "N -2.69 -0.67 -1.93 0.75"]}, "spin_on_all_atoms_by_element": {"HSE06": {"Ca": 0.09, "Ga": -0.05, "In": 0.0, "N": 1.96}, "DD-PBE0": {"Ca": 0.08, "Ga": -0.04, "In": 0.0, "N": 1.96}, "r²SCAN": {"Ca": 0.07, "Ga": -0.06, "In": 0.0, "N": 1.99}, "PBEsol": {"Ca": 0.06, "Ga": 0.0, "In": 0.0, "N": 1.94}, "PBEsol on the mesh": {"Ca": 0.06, "Ga": 0.01, "In": 0.0, "N": 1.93}}, "isotopes": {"⁴³Ca": {"I": "7/2", "γ/2π_MHz/T": -2.869, "Q_barn": -0.0408, "natural_abundance_percent": 0.135, "tests_on_radicals": {"with s-like spin": {"all_electron_a_in_HSE06_MHz": -299, "VASP's_error_percent": {"HSE06": 2, "r²SCAN": 3, "PBEsol": 3}}, "VASP's_error_in_b_in_HSE06_percent": -3}}, "¹¹⁵In": {"I": "9/2", "γ/2π_MHz/T": 9.386, "Q_barn": 0.77, "natural_abundance_percent": 95.71, "tests_on_radicals": {"with s-like spin": {"all_electron_a_in_HSE06_MHz": 3007, "VASP's_error_percent": {"HSE06": -3, "r²SCAN": 0, "PBEsol": 1}}, "with pure p spin": {"all_electron_a_in_HSE06_MHz": -489, "VASP's_error_percent": {"HSE06": -3, "r²SCAN": 2, "PBEsol": -2}}, "VASP's_error_in_b_in_HSE06_percent": 0}}, "⁶⁹Ga": {"I": "3/2", "γ/2π_MHz/T": 10.248, "Q_barn": 0.171, "natural_abundance_percent": 60.108, "tests_on_radicals": {"with s-like spin": {"all_electron_a_in_HSE06_MHz": 1783, "VASP's_error_percent": {"HSE06": -1, "r²SCAN": -3, "PBEsol": 0}}, "with pure p spin": {"all_electron_a_in_HSE06_MHz": -310, "VASP's_error_percent": {"HSE06": 22, "r²SCAN": 31, "PBEsol": 5}}, "VASP's_error_in_b_in_HSE06_percent": -2}}, "¹⁴N": {"I": "1", "γ/2π_MHz/T": 3.078, "Q_barn": 0.02044, "natural_abundance_percent": 99.632, "tests_on_radicals": {"with s-like spin": {"all_electron_a_in_HSE06_MHz": 127, "VASP's_error_percent": {"HSE06": 2, "r²SCAN": 13, "PBEsol": 5}}, "with pure p spin": {"all_electron_a_in_HSE06_MHz": 26.2, "VASP's_error_percent": {"HSE06": 6, "r²SCAN": 67, "PBEsol": 22}}, "VASP's_error_in_b_in_HSE06_percent": 3}}}, "about_the_shells": "No symmetry was imposed on the runs. The approximate point group has those of the crystal's operations that keep the nearby atoms within 0.07 Å (0.2 Å in a flexible network, if its bonds match), and the main spins and their couplings within 15%, in HSE06 or on a mesh if one was run. Spins and tensors are averaged over it, since the supercell and its k-point often have less symmetry than the defect. Where they split like nuclei by more than that, the group found is too low. A shell is the nuclei of one element that lie about as far from the defect's middle and whose principal values match within about 5% of the largest, by symmetry or by chance. Its values are their mean, and its place, neighbours and axis are those of one of them. Only the defect's own atoms, those with the most spin and the most strongly coupled are given, and none that lies nearly as close to the defect's image in the next cell. The values are for one frozen structure, whose spin can be gathered on fewer atoms than ESR finds. A real centre that hops or tunnels between like distortions shows their average, and one on another of the host's sites may differ.", "approximate_point_group": "Cs", "shells": [{"nucleus": "⁴³Ca", "count": 1, "role": "the defect's own", "place_Å": "-0.82 0.47 -1.40", "from_the_nearest_atom_with_the_most_spin_Å": 2.26, "neighbours": "5 N at 2.19 to 2.90 Å", "spin_on_each_atom": {"HSE06": 0.086, "DD-PBE0": 0.082, "r²SCAN": 0.069, "PBEsol": 0.056, "PBEsol on the mesh": 0.062}, "spin_in_its_sphere_in_HSE06": {"s": 0.011, "p": 0.02, "d": 0.059}, "isotropic_a_MHz": {"HSE06": -16.8, "DD-PBE0": -9.12, "r²SCAN": -2.26, "PBEsol": 3.74, "PBEsol on the mesh": 4.33}, "axial_b_MHz": {"HSE06": 3.01, "DD-PBE0": 2.94, "r²SCAN": 2.57, "PBEsol": 1.94, "PBEsol on the mesh": 2.25}, "principal_values_in_HSE06_MHz": [-22.7, -16.9, -10.7], "quadrupole_coupling_eQVzz/h_MHz": {"HSE06": 3.77, "DD-PBE0": 3.52, "r²SCAN": 2.76, "PBEsol": 2.06, "PBEsol on the mesh": 2.28}, "η_in_HSE06": 0.89}, {"nucleus": "¹¹⁵In", "count": 1, "role": "the defect's own", "place_Å": "0.82 -0.47 1.40", "from_the_nearest_atom_with_the_most_spin_Å": 4.83, "neighbours": "4 N at 2.08 to 2.12 Å", "spin_on_each_atom": {"HSE06": 0.0, "DD-PBE0": 0.0, "r²SCAN": 0.0, "PBEsol": 0.001, "PBEsol on the mesh": 0.001}, "isotropic_a_MHz": {"HSE06": -3.68, "DD-PBE0": -5.79, "r²SCAN": -12.9, "PBEsol": -13.8, "PBEsol on the mesh": -13.5}, "axial_b_MHz": {"HSE06": 0.23, "DD-PBE0": 0.35, "r²SCAN": 0.72, "PBEsol": 1.22, "PBEsol on the mesh": 0.76}, "principal_values_in_HSE06_MHz": [-3.96, -3.84, -3.22], "axis_of_b_in_HSE06": "0.81 -0.47 0.36", "quadrupole_coupling_eQVzz/h_MHz": {"HSE06": -73.4, "DD-PBE0": -72.4, "r²SCAN": -71.0, "PBEsol": -71.1, "PBEsol on the mesh": -71.6}, "η_in_HSE06": 0.55}, {"nucleus": "⁶⁹Ga", "count": 2, "place_Å": "0.93 3.26 -1.13", "from_the_nearest_atom_with_the_most_spin_Å": 1.96, "neighbours": "4 N at 1.93 to 1.96 Å", "spin_on_each_atom": {"HSE06": -0.008, "DD-PBE0": -0.007, "r²SCAN": -0.007, "PBEsol": -0.002, "PBEsol on the mesh": -0.002}, "spin_in_its_sphere_in_HSE06": {"s": -0.006, "p": -0.012, "d": 0.009}, "isotropic_a_MHz": {"HSE06": -50.2, "DD-PBE0": -47.9, "r²SCAN": -44.8, "PBEsol": -28.3, "PBEsol on the mesh": -29.7}, "axial_b_MHz": {"HSE06": 0.95, "DD-PBE0": 1.2, "r²SCAN": 1.27, "PBEsol": 1.09, "PBEsol on the mesh": 1.23}, "principal_values_in_HSE06_MHz": [-51.7, -50.5, -48.3], "axis_of_b_in_HSE06": "0.37 0.92 -0.16", "quadrupole_coupling_eQVzz/h_MHz": {"HSE06": 22.2, "DD-PBE0": 20.8, "r²SCAN": 17.2, "PBEsol": 13.4, "PBEsol on the mesh": 14.1}, "η_in_HSE06": 0.16}, {"nucleus": "⁶⁹Ga", "count": 2, "place_Å": "-2.43 3.29 -1.12", "from_the_nearest_atom_with_the_most_spin_Å": 1.96, "neighbours": "4 N at 1.92 to 1.96 Å", "spin_on_each_atom": {"HSE06": -0.008, "DD-PBE0": -0.007, "r²SCAN": -0.007, "PBEsol": -0.001, "PBEsol on the mesh": -0.001}, "spin_in_its_sphere_in_HSE06": {"s": -0.006, "p": -0.011, "d": 0.008}, "isotropic_a_MHz": {"HSE06": -49.5, "DD-PBE0": -46.6, "r²SCAN": -44.5, "PBEsol": -28.8, "PBEsol on the mesh": -29.5}, "axial_b_MHz": {"HSE06": 0.85, "DD-PBE0": 1.05, "r²SCAN": 1.13, "PBEsol": 1.08, "PBEsol on the mesh": 1.19}, "principal_values_in_HSE06_MHz": [-50.9, -49.8, -47.8], "axis_of_b_in_HSE06": "-0.34 0.93 -0.16", "quadrupole_coupling_eQVzz/h_MHz": {"HSE06": 21.4, "DD-PBE0": 20.1, "r²SCAN": 16.7, "PBEsol": 13.2, "PBEsol on the mesh": 13.9}, "η_in_HSE06": 0.4}, {"nucleus": "¹⁴N", "count": 2, "role": "the one with the most spin in HSE06", "place_Å": "-0.75 2.66 -1.92", "neighbours": "3 Ga at 1.96 to 1.99 Å and 1 Ca at 2.26 Å", "spin_on_each_atom": {"HSE06": 0.749, "DD-PBE0": 0.692, "r²SCAN": 0.567, "PBEsol": 0.382, "PBEsol on the mesh": 0.422}, "spin_in_its_sphere_in_HSE06": {"s": 0.019, "p": 0.494}, "isotropic_a_MHz": {"HSE06": 13.7, "DD-PBE0": 11.9, "r²SCAN": 18.6, "PBEsol": 5.8, "PBEsol on the mesh": 6.31}, "core's_part_of_a_in_HSE06_MHz": -18.0, "axial_b_MHz": {"HSE06": 17.7, "DD-PBE0": 16.4, "r²SCAN": 13.7, "PBEsol": 8.73, "PBEsol on the mesh": 9.68}, "principal_values_in_HSE06_MHz": [49.0, -4.01, -3.99], "axis_of_b_in_HSE06": "0.01 0.95 -0.32", "quadrupole_coupling_eQVzz/h_MHz": {"HSE06": 3.93, "DD-PBE0": 3.4, "r²SCAN": 2.11, "PBEsol": 0.39, "PBEsol on the mesh": 0.71}, "η_in_HSE06": 0.03}, {"nucleus": "⁶⁹Ga", "count": 2, "place_Å": "-0.75 2.34 -3.88", "from_the_nearest_atom_with_the_most_spin_Å": 1.99, "neighbours": "4 N at 1.91 to 1.99 Å", "spin_on_each_atom": {"HSE06": -0.005, "DD-PBE0": -0.004, "r²SCAN": -0.005, "PBEsol": 0.0, "PBEsol on the mesh": 0.0}, "spin_in_its_sphere_in_HSE06": {"s": -0.005, "p": -0.01, "d": 0.009}, "isotropic_a_MHz": {"HSE06": -41.5, "DD-PBE0": -40.4, "r²SCAN": -42.2, "PBEsol": -27.9, "PBEsol on the mesh": -28.7}, "axial_b_MHz": {"HSE06": 0.95, "DD-PBE0": 0.91, "r²SCAN": 0.72, "PBEsol": 0.76, "PBEsol on the mesh": 0.84}, "principal_values_in_HSE06_MHz": [-43.3, -41.6, -39.6], "quadrupole_coupling_eQVzz/h_MHz": {"HSE06": 26.0, "DD-PBE0": 24.4, "r²SCAN": 20.6, "PBEsol": 16.0, "PBEsol on the mesh": 17.2}, "η_in_HSE06": 0.6}, {"nucleus": "⁶⁹Ga", "count": 2, "place_Å": "2.45 5.97 -1.17", "from_the_nearest_atom_with_the_most_spin_Å": 4.67, "neighbours": "4 N at 1.93 to 1.95 Å", "spin_on_each_atom": {"HSE06": 0.004, "DD-PBE0": 0.004, "r²SCAN": 0.002, "PBEsol": 0.003, "PBEsol on the mesh": 0.003}, "spin_in_its_sphere_in_HSE06": {"p": 0.004, "d": 0.002}, "isotropic_a_MHz": {"HSE06": -5.53, "DD-PBE0": -6.88, "r²SCAN": -8.94, "PBEsol": -6.8, "PBEsol on the mesh": -5.24}, "axial_b_MHz": {"HSE06": 1.62, "DD-PBE0": 1.66, "r²SCAN": 1.31, "PBEsol": 1.08, "PBEsol on the mesh": 1.21}, "principal_values_in_HSE06_MHz": [-7.22, -7.08, -2.3], "axis_of_b_in_HSE06": "0.82 0.47 0.32", "quadrupole_coupling_eQVzz/h_MHz": {"HSE06": 5.07, "DD-PBE0": 4.92, "r²SCAN": 3.66, "PBEsol": 2.59, "PBEsol on the mesh": 2.87}, "η_in_HSE06": 0.96}, {"nucleus": "¹⁴N", "count": 2, "place_Å": "0.85 5.06 -1.81", "from_the_nearest_atom_with_the_most_spin_Å": 2.89, "neighbours": "4 Ga at 1.93 to 1.95 Å", "spin_on_each_atom": {"HSE06": 0.067, "DD-PBE0": 0.072, "r²SCAN": 0.067, "PBEsol": 0.058, "PBEsol on the mesh": 0.061}, "spin_in_its_sphere_in_HSE06": {"s": 0.002, "p": 0.05}, "isotropic_a_MHz": {"HSE06": 1.97, "DD-PBE0": 1.64, "r²SCAN": 2.12, "PBEsol": 0.8, "PBEsol on the mesh": 0.98}, "core's_part_of_a_in_HSE06_MHz": -1.87, "axial_b_MHz": {"HSE06": 1.89, "DD-PBE0": 2.01, "r²SCAN": 1.79, "PBEsol": 1.31, "PBEsol on the mesh": 1.47}, "principal_values_in_HSE06_MHz": [5.75, 0.09, 0.07], "axis_of_b_in_HSE06": "0.39 0.92 -0.05", "quadrupole_coupling_eQVzz/h_MHz": {"HSE06": 0.32, "DD-PBE0": 0.37, "r²SCAN": 0.35, "PBEsol": 0.31, "PBEsol on the mesh": 0.26}, "η_in_HSE06": 0.47}], "agreement_between_methods": {"about": "Each is against HSE06. The overlap is 1 − Σ|s − s′|/Σ(|s| + |s′|) over all atoms, and is 1 where their spins are the same. The counts and the mean are over the shells above that have a principal value of 5 MHz or more in HSE06, and the mean is of the changes' sizes, in the principal value whose axis lies nearest to that of HSE06's largest.", "DD-PBE0": {"overlap_of_the_atoms'_spins": 0.94, "shells_with_the_same_sign_of_a": "7 of 7", "same_strongest_shell": true, "mean_change_in_the_largest_principal_value_percent": 11}, "r²SCAN": {"overlap_of_the_atoms'_spins": 0.81, "shells_with_the_same_sign_of_a": "7 of 7", "same_strongest_shell": true, "mean_change_in_the_largest_principal_value_percent": 20}, "PBEsol": {"overlap_of_the_atoms'_spins": 0.62, "shells_with_the_same_sign_of_a": "6 of 7", "same_strongest_shell": false, "mean_change_in_the_largest_principal_value_percent": 45}}, "host_crystal": {"space_group": "P6_3mc", "primitive_cell_Å": ["3.1839 0.0000 0.0000", "-1.5920 2.7574 0.0000", "0.0000 0.0000 5.1846"], "supercell_matrix": [[3, -1, 1], [-2, -3, 2], [1, -2, -2]], "nearest_image_Å": 12.6}, "run_times": ["a rough start in PBEsol or PBEsol+U, an HSE06 relaxation, and the couplings in HSE06 and then in the three other methods, and in PBEsol on a mesh, in VASP (156 atoms): 10,903 s on 32 vCPUs (AMD EPYC)."]}